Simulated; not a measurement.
{"stack_from_the_bottom_up": "Mo(110) | Ca-terminated CaSi(010)", "subject": "The electrical resistance and the adhesion of a clean, sharp join of two conductors, as at the floor of a via in a chip's wiring.", "series": ["Sharp joins with Mo(110) (what changes is the other conductor, and with it the match of the lattices)", "Sharp joins with Ca-terminated CaSi(010) (what changes is the other conductor, and with it the match of the lattices)"], "method": {"structure": "Plane-wave PAW r²SCAN in our DFT code, at 0 K, with a smooth cutoff centred on 450 eV and no spin–orbit coupling. The slab has 155 atoms and 106 Å², with vacuum beyond it and a dipole correction. Its crystals share one plane lattice, at which each bulk was relaxed along the normal. Each lead's outer planes keep that bulk's spacing, and the upper ones move as one block. The rest was relaxed with 8 k-points in the plane and 0.2 eV of Gaussian smearing, without spin.", "search": "The learned potentials PET-MAD-XS and PET-MAD proposed forms, in 765 relaxations and short anneals. Those varied each crystal's translation and twin, and the number of each lead's atoms at its face (by whole formula units), which come from or go to its bulk. The first, independent searches ended 0.00 and 0.06 J/m² over PET-MAD's lowest, and others went on from their forms, so a lower one may well exist. r²SCAN relaxed 7 forms, and a further search followed. It held a compound lead's face at a fixed, higher count of atoms, in 5 separate runs on the same potentials, with 465 relaxations and anneals in all. Added atoms could reach further out by their own volume, but forms whose first layers mixed were set aside. Searches like the first, with that room, went on from its lowest forms for 720 more. r²SCAN relaxed 29 new forms, and the lowest of all is given. The faces, their terminations and orientation, and the repeat were chosen, and not searched. The interfaces were kept sharp, so mixing and reaction weren't tried.", "resistance": "Landauer transmission at zero bias between two semi-infinite perfect crystals, from plane-wave PAW DFT in our DFT code, in r²SCAN, PBEsol and LAK (the meta-GGA of Lebeda, Aschebrock and Kümmel), all on one structure. The junction's potential comes from a slab of 284 atoms, with about 15 Å or more of each crystal, k-points that span 57 Å or more, Fermi–Dirac occupations at 300 K and no search for lower electronic states. Each crystal's potential comes from a bulk run of its own. The plane waves fade out smoothly around 450 eV in r²SCAN, 300 eV in PBEsol and 570 eV in LAK. The conductance per area, G, is averaged over the electrons' energies at 300 K, with the atoms at rest, and is summed over 50 inequivalent k-points in r²SCAN, on a fixed mesh of 12×8. With G₁ and G₂ the perfect crystals' ballistic conductances, the specific resistance is 1/G − (1/G₁ + 1/G₂)/2, a formula that takes the arriving electrons' directions to be randomised. 1 fΩ m² is 10⁻¹⁵ Ω m².", "adhesion": "The work of adhesion parts two materials. A bare lead is left with a perfect, pure face, for which any atoms come from or go to its bulk. Each half keeps the stack's plane lattice, and was shaken and relaxed by r²SCAN, with no search for reconstructions. The energies are single points with 18 k-points and 0.15 eV of smearing, extrapolated to none, each with a search for lower electronic states, which tries other magnetic orders in r²SCAN only. PBEsol and RPBE use r²SCAN's structures, scaled evenly to their own mean volume of the two leads."}, "checks_and_errors": {"resistance": "This method missed its lab check. On sharp joins of 27 pairs of elemental metals, the main method differed from the resistances measured in cold, mostly sputtered multilayers by a factor of 1.8 on average, with 16 too high, and several off by over threefold. A magnet counted by a quarter of the sum of its two spins' resistances. Without the 4 pairs that mix most in those samples the mean factor was 1.6. Where two pairs' measurements differ by over 75%, it ordered them rightly 83% of the time. Through a layer of h-BN it was many orders of magnitude under the one measurement, whose transferred sheet may not have been in clean contact. We found no usable measurement for a conducting liner, a residue or a compound's join. As a second code, SIESTA with TBtrans repeated 88 of our smaller junctions in PBEsol, on the same structures and by the same formula. Of those, 53 had a liner or residue, and 81 were drawn at random. It gave no result on 2 more. It hadn't finished 2 more. Our DFT code's whole resistance differed from SIESTA's by a median 1.9%, and by at most 17%.", "adhesion": "Works of adhesion missed our lab check, on 12 similar pairs, nearly all with Cu. Clean cells at 0 K differed from the measurements, most of which were made hot, by 99% of their size on average (10 too high).", "our_tests_of_these_stacks": "In 12 stacks, longer leads with refined k-points moved the resistance by under 4%, but by 9% through graphene. In eight, denser k-points moved the work by under 1%. Relaxing 4 Å more of each lead moved the work by up to 3%, and the resistance by up to 4% in six joins and by 5, 9 and 21% through three crystalline films. In 12 joins drawn at random, a search of twice the effort from another seed found a form over 0.01 J/m² lower once, by 0.02 J/m². Another orientation can change both values far more. ", "limits": "A real join is often rough, mixed or contaminated. A small repeat has no widely spaced misfit dislocations, and fixes the crystals' orientation and strain."}, "layers_in_r²SCAN": {"lower Mo": {"crystal": "bcc", "surface_cells": 15, "principal_strains_in_the_plane_percent": [0.5, 0.0], "strain_along_the_normal_percent": -0.2}, "upper CaSi": {"crystal": "CrB type", "axes_of_its_indices_A": [4.5, 10.7, 3.9], "surface_cells": 6, "principal_strains_in_the_plane_percent": [0.0, -0.5], "strain_along_the_normal_percent": 0.1, "least_angle_between_its_closest_rows_and_those_of_the_crystal_below_deg": 19}, "atoms_added_to_the_lower_and_the_upper_lead's_perfect_face": [0, 8]}, "resistance": {"by_method": {"r²SCAN": {"specific_resistance_fOhm_m2": 16.9, "conductance_per_fOhm_m2": 0.04896, "perfect_crystal's_ballistic_conductance_per_fOhm_m2": {"lower Mo": 1.14, "upper CaSi": 0.163}, "percent_of_channels_reflected": {"lower Mo": 95.7, "upper CaSi": 70.0}, "percent_that_must_reflect_for_want_of_a_channel_at_the_same_wavevector_of_this_cell": {"lower Mo": 86.0, "upper CaSi": 1.0}, "change_in_the_resistance_on_every_other_k_point_percent": -5.7}, "PBEsol": {"specific_resistance_fOhm_m2": 11.7, "conductance_per_fOhm_m2": 0.06832, "perfect_crystal's_ballistic_conductance_per_fOhm_m2": {"lower Mo": 1.19, "upper CaSi": 0.195}, "percent_of_channels_reflected": {"lower Mo": 94.3, "upper CaSi": 64.9}, "percent_that_must_reflect_for_want_of_a_channel_at_the_same_wavevector_of_this_cell": {"lower Mo": 84.0, "upper CaSi": 1.0}, "program's_estimate_of_the_k_sum's_error_in_the_conductance_percent": 0.8}, "LAK": {"specific_resistance_fOhm_m2": 22.7, "conductance_per_fOhm_m2": 0.03745, "perfect_crystal's_ballistic_conductance_per_fOhm_m2": {"lower Mo": 1.09, "upper CaSi": 0.143}, "percent_of_channels_reflected": {"lower Mo": 96.6, "upper CaSi": 73.7}, "percent_that_must_reflect_for_want_of_a_channel_at_the_same_wavevector_of_this_cell": {"lower Mo": 87.0, "upper CaSi": 1.0}, "change_in_the_resistance_on_every_other_k_point_percent": 5.1}}, "range_across_methods_as_percent_of_their_mean": 64.8, "what_it_adds_to_a_via_of_10_by_10_nm_in_r²SCAN_ohm": 169, "specific_resistance_if_the_join_scattered_every_electron_at_random_from_r²SCAN's_leads_fOhm_m2": 3.5}, "adhesion": {"lower Mo | upper CaSi": {"work_of_adhesion_J_m2": {"r²SCAN": 1.93, "PBEsol": 2.08, "RPBE": 1.62}, "work_functions_of_the_parted_faces_in_r²SCAN_eV": {"lower half": 4.53, "upper half": 1.9}}}, "with_copper_for_comparison": {"Cu(111) | Mo(110)": {"specific_resistance_fOhm_m2": {"r²SCAN": 1.46, "PBEsol": 1.39, "LAK": 1.53}, "work_of_adhesion_J_m2": {"r²SCAN": 3.58, "PBEsol": 3.82, "RPBE": 2.85}}, "Cu(111) | Ca-terminated CaSi(010)": {"specific_resistance_fOhm_m2": {"r²SCAN": 7.22, "PBEsol": 5.21, "LAK": 8.55}, "work_of_adhesion_J_m2": {"r²SCAN": 1.4, "PBEsol": 1.48, "RPBE": 1.0}}}, "bonds_and_charges_in_r²SCAN": {"lower Mo | upper CaSi": {"spacing_of_the_two_first_layers_A": 1.97, "their_ranges_of_heights_A": [0.16, 0.17], "pairs_of_the_two_materials": {"Mo-Si": {"shortest_A": 2.48, "within_3.07_A": {"per_nm2": 22.7, "mean_A": 2.68}}, "Mo-Ca": {"shortest_A": 2.84, "within_3.48_A": {"per_nm2": 10.4, "mean_A": 3.21}}}, "atoms_at_the_interface": {"lower Mo": {"Mo": {"atoms": 15, "mean_bader_charge_e": -0.02}}, "upper CaSi": {"Si": {"atoms": 7, "mean_bader_charge_e": -1.03}}}}, "the leads' deeper relaxed planes": {"lower Mo": {"Mo": {"atoms": 30, "mean_bader_charge_e": 0.02}}, "upper CaSi": {"Si": {"atoms": 12, "mean_bader_charge_e": -1.49}, "Ca": {"atoms": 12, "mean_bader_charge_e": 1.34}}}, "net_bader_charge_e_per_nm2": {"lower Mo": 0.1, "upper CaSi": -0.1}}, "notes": ["The given form has 8 atoms added to the upper CaSi's perfect face. That takes diffusion, so a real interface needn't reach it. ", "The upper CaSi is Ca-terminated as cut and when bare, but here its first layer is 7 Si.", "In r²SCAN, PBEsol and LAK: a crystal's potential in the slab strays from its bulk's by over 0.15 eV somewhere, so the slab may be too short.", "In r²SCAN, PBEsol and LAK: a crystal has few channels. ", "The first layer of a lead with added atoms, whose spacing is given, ends at the widest gap in height that begins within 1 Å of its outermost atom."], "structure": {"about": "The relaxed slab. Its first 30 atoms and its next 36 are perfect crystal, which the lower and the upper lead continue.", "cell_A": [[7.7599, 0.0, 0.0], [0.0, 13.6374, 0.0], [0.0, 0.0, 39.0]], "atoms_A": [["Mo", 5.173, 10.001, 8.723], ["Mo", 0.0, 10.91, 8.723], ["Mo", 2.587, 11.819, 8.723], ["Mo", 5.173, 12.728, 8.723], ["Mo", 0.0, 0.0, 8.723], ["Mo", 2.587, 0.909, 8.723], ["Mo", 5.173, 1.818, 8.723], ["Mo", 0.0, 2.727, 8.723], ["Mo", 2.587, 3.637, 8.723], ["Mo", 5.173, 4.546, 8.723], ["Mo", 0.0, 5.455, 8.723], ["Mo", 2.587, 6.364, 8.723], ["Mo", 5.173, 7.273, 8.723], ["Mo", 0.0, 8.182, 8.723], ["Mo", 2.587, 9.092, 8.723], ["Mo", 6.467, 9.092, 6.5], ["Mo", 1.293, 10.001, 6.5], ["Mo", 3.88, 10.91, 6.5], ["Mo", 6.467, 11.819, 6.5], ["Mo", 1.293, 12.728, 6.5], ["Mo", 3.88, 0.0, 6.5], ["Mo", 6.467, 0.909, 6.5], ["Mo", 1.293, 1.818, 6.5], ["Mo", 3.88, 2.727, 6.5], ["Mo", 6.467, 3.637, 6.5], ["Mo", 1.293, 4.546, 6.5], ["Mo", 3.88, 5.455, 6.5], ["Mo", 6.467, 6.364, 6.5], ["Mo", 1.293, 7.273, 6.5], ["Mo", 3.88, 8.182, 6.5], ["Si", 7.412, 6.443, 27.493], ["Si", 7.412, 1.898, 27.493], ["Si", 7.412, 10.989, 27.493], ["Si", 3.532, 6.443, 27.493], ["Si", 3.532, 1.898, 27.493], ["Si", 3.532, 10.989, 27.493], ["Ca", 5.472, 4.171, 28.241], ["Ca", 5.472, 13.262, 28.241], ["Ca", 5.472, 8.716, 28.241], ["Ca", 1.592, 4.171, 28.241], ["Ca", 1.592, 13.262, 28.241], ["Ca", 1.592, 8.716, 28.241], ["Ca", 7.412, 6.443, 30.629], ["Ca", 7.412, 1.898, 30.629], ["Ca", 7.412, 10.989, 30.629], ["Ca", 3.532, 6.443, 30.629], ["Ca", 3.532, 1.898, 30.629], ["Ca", 3.532, 10.989, 30.629], ["Si", 5.472, 4.171, 31.377], ["Si", 5.472, 13.262, 31.377], ["Si", 5.472, 8.716, 31.377], ["Si", 1.592, 4.171, 31.377], ["Si", 1.592, 13.262, 31.377], ["Si", 1.592, 8.716, 31.377], ["Si", 7.412, 4.171, 32.849], ["Si", 7.412, 13.262, 32.849], ["Si", 7.412, 8.716, 32.849], ["Si", 3.532, 4.171, 32.849], ["Si", 3.532, 13.262, 32.849], ["Si", 3.532, 8.716, 32.849], ["Ca", 5.472, 1.898, 33.597], ["Ca", 5.472, 10.989, 33.597], ["Ca", 5.472, 6.443, 33.597], ["Ca", 1.592, 1.898, 33.597], ["Ca", 1.592, 10.989, 33.597], ["Ca", 1.592, 6.443, 33.597], ["Mo", 1.342, 12.686, 15.424], ["Mo", 3.887, -0.007, 15.394], ["Mo", 6.455, 0.895, 15.406], ["Mo", 1.279, 1.804, 15.376], ["Mo", 3.84, 2.759, 15.343], ["Mo", 6.509, 3.603, 15.346], ["Mo", 1.239, 4.6, 15.264], ["Mo", 3.907, 5.413, 15.304], ["Mo", 6.482, 6.349, 15.409], ["Mo", 1.297, 7.304, 15.363], ["Mo", 3.884, 8.202, 15.397], ["Mo", 6.542, 9.044, 15.4], ["Mo", 1.279, 10.007, 15.329], ["Mo", 3.883, 10.93, 15.349], ["Mo", 6.443, 11.836, 15.392], ["Mo", 2.6, 11.822, 13.157], ["Mo", 5.177, 12.745, 13.171], ["Mo", 0.008, 13.622, 13.18], ["Mo", 2.567, 0.901, 13.187], ["Mo", 5.143, 1.817, 13.157], ["Mo", 7.715, 2.718, 13.183], ["Mo", 2.56, 3.639, 13.148], ["Mo", 5.194, 4.538, 13.16], ["Mo", 0.02, 5.452, 13.17], ["Mo", 2.611, 6.379, 13.156], ["Mo", 5.184, 7.282, 13.181], ["Mo", 0.005, 8.17, 13.159], ["Mo", 2.598, 9.087, 13.157], ["Mo", 5.183, 10.008, 13.19], ["Mo", 0.009, 10.904, 13.189], ["Mo", 3.881, 10.915, 10.951], ["Mo", 6.463, 11.817, 10.953], ["Mo", 1.293, 12.724, 10.96], ["Mo", 3.885, -0.004, 10.948], ["Mo", 6.469, 0.907, 10.947], ["Mo", 1.291, 1.809, 10.946], ["Mo", 3.874, 2.719, 10.955], ["Mo", 6.468, 3.637, 10.953], ["Mo", 1.295, 4.539, 10.952], ["Mo", 3.886, 5.455, 10.947], ["Mo", 6.464, 6.366, 10.935], ["Mo", 1.293, 7.274, 10.945], ["Mo", 3.885, 8.188, 10.953], ["Mo", 6.472, 9.093, 10.956], ["Mo", 1.299, 10.0, 10.948], ["Ca", 1.345, 12.408, 19.706], ["Ca", 0.2, 6.452, 18.98], ["Ca", 7.292, 1.906, 19.65], ["Ca", 6.32, 9.404, 19.904], ["Ca", 3.591, 6.487, 20.093], ["Si", 2.421, 0.685, 17.412], ["Si", 2.767, 6.461, 17.246], ["Si", 1.413, 8.725, 20.813], ["Si", 3.526, 4.183, 22.206], ["Si", 7.475, 8.724, 22.473], ["Si", 7.439, 4.146, 22.27], ["Si", 7.286, 13.286, 21.923], ["Si", 3.597, 8.775, 21.892], ["Si", 5.531, 4.183, 20.825], ["Si", 3.524, 13.25, 21.985], ["Ca", 5.539, 6.542, 22.845], ["Ca", 5.483, 1.854, 22.917], ["Ca", 5.433, 11.031, 22.827], ["Ca", 1.581, 6.49, 22.886], ["Ca", 1.536, 1.797, 22.834], ["Ca", 1.608, 10.983, 22.824], ["Ca", 7.416, 8.727, 25.343], ["Ca", 7.417, 4.174, 25.284], ["Ca", 7.401, 13.246, 25.199], ["Ca", 3.509, 8.73, 25.204], ["Ca", 3.527, 4.171, 25.276], ["Ca", 3.529, 13.256, 25.201], ["Si", 5.458, 6.448, 26.029], ["Si", 5.47, 1.89, 26.04], ["Si", 5.459, 10.997, 26.031], ["Si", 1.605, 6.445, 26.048], ["Si", 1.591, 1.886, 26.026], ["Si", 1.6, 11.001, 26.04], ["Si", 5.344, 7.539, 17.42], ["Ca", 3.609, 1.863, 20.065], ["Si", 4.978, 1.73, 17.323], ["Ca", 5.312, 4.574, 17.905], ["Ca", 2.008, 3.646, 17.83], ["Ca", 2.487, 9.318, 18.139], ["Ca", 5.136, 12.687, 18.484], ["Si", 7.706, 10.902, 17.369], ["Si", 1.556, 4.144, 20.749], ["Si", 5.222, 10.056, 17.27], ["Si", 7.717, 13.532, 17.33]]}, "run_times": ["r²SCAN relaxation of a bulk crystal, in our DFT code (1 atoms): 4 s on 8 vCPUs (AMD EPYC).", "r²SCAN relaxation of a bulk crystal, in our DFT code (4 atoms): 14 s on 16 vCPUs (AMD EPYC).", "r²SCAN relaxation of the bulk crystals on their common plane lattice, in our DFT code (1 atoms): 55 s on 16 vCPUs (Intel Xeon).", "search for the stack's forms with the learned potentials PET-MAD-XS and PET-MAD, 8 runs (147 to 155 atoms): 505 to 1,087 s each on 16 vCPUs (AMD EPYC, Intel Xeon).", "r²SCAN relaxation of the stack, in our DFT code, 26 runs (145 to 155 atoms): 21 to 85 s each on one H100.", "r²SCAN single point of a strained bulk crystal, in our DFT code, 2 runs (1 to 4 atoms): 39 to 91 s each on 16 vCPUs (Intel Xeon).", "search at one count of a lead's atoms with the learned potentials PET-MAD-XS and PET-MAD, 5 runs (149 to 155 atoms): 534 to 1,233 s each on 16 vCPUs (AMD EPYC).", "r²SCAN single point, in our DFT code, 3 runs (147 to 155 atoms): 81 to 93 s each on one H100.", "r²SCAN relaxation of one of the parted halves, in our DFT code (75 atoms): 188 s on 16 vCPUs (AMD EPYC).", "r²SCAN single point, in our DFT code, 2 runs (72 to 75 atoms): 417 to 1,275 s each on 16 vCPUs (AMD EPYC, Intel Xeon).", "PBEsol relaxation of a bulk crystal, in our DFT code (1 atoms): 6 s on 8 vCPUs (AMD EPYC).", "PBEsol relaxation of a bulk crystal, in our DFT code (4 atoms): 18 s on 16 vCPUs (AMD EPYC).", "PBEsol single point, in our DFT code, in which at least one calculation stopped for want of memory: 726 s on 16 vCPUs (AMD EPYC).", "PBEsol single point, in our DFT code, 2 runs (75 to 147 atoms): 441 to 736 s each on 32 vCPUs (AMD EPYC, Intel Xeon).", "RPBE relaxation of a bulk crystal, in our DFT code (1 atoms): 6 s on 8 vCPUs (AMD EPYC).", "RPBE relaxation of a bulk crystal, in our DFT code (4 atoms): 21 s on 16 vCPUs (AMD EPYC).", "RPBE single point, in our DFT code, 2 runs (72 to 75 atoms): 441 to 1,448 s each on 16 vCPUs (AMD EPYC 9755, Intel Xeon).", "r²SCAN relaxation of one of the parted halves, in our DFT code (72 atoms): 10 s on one H100.", "PBEsol single point, in our DFT code (72 atoms): 340 s on 16 vCPUs (Intel Xeon).", "PBEsol single point, in our DFT code (155 atoms): 36 s on one H100.", "RPBE single point, in our DFT code (155 atoms): 41 s on one H100.", "PBEsol single point of a strained bulk crystal, in our DFT code (4 atoms): 31 s on 16 vCPUs (Intel Xeon).", "RPBE single point of a strained bulk crystal, in our DFT code (4 atoms): 31 s on 16 vCPUs (Intel Xeon).", "r²SCAN transmission in our DFT code, 2 runs (276 to 284 atoms): 179 to 195 s each on one H100.", "PBEsol transmission in our DFT code, 3 runs (276 to 284 atoms): 127 to 927 s each on one H100.", "LAK transmission in our DFT code, 2 runs (276 to 284 atoms): 253 to 261 s each on one H100.", "r²SCAN single point, in our DFT code (147 atoms): 1,092 s on 32 vCPUs (AMD EPYC).", "RPBE single point, in our DFT code (147 atoms): 758 s on 32 vCPUs (Intel Xeon)."]}